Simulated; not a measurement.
{"step": "chd* → cyclo[CH2CHCHCHCHCH]* + H*", "covered_by": "(EtCp)*, 4 in the cell, or 2.3 a nm²", "abbreviations": {"EtCp": "ethylcyclopentadienyl, C7H9", "chd": "1,3-cyclohexadiene, C6H8"}, "face": "Mo(110)", "about": "Part of a network of reactions for the thermal atomic layer deposition of Mo on itself. The slab was cut from the crystal at rev-vdW-DF2's lattice (a = 3.149 Å), and is 6.7 Å thick, with its lowest 50% of atoms held. In rev-vdW-DF2's tests of this slab with Cl, CO and an adatom, a finer k-mesh than the energies' moved an energy of adsorption by up to 0.03 eV (1.5%), a wider cell (where the site was the same) by 0.02 eV (0.8%), and more held layers by 0.02 eV (0.9%), where the percentages are of those energies' mean size. ", "method": "Plane-wave PAW DFT in our DFT code. rev-vdW-DF2 made the structures and vibrations, from starts that learned potentials proposed, and r²SCAN+rVV10, optB88-vdW and RPBE are single points on those structures. optB88-vdW is close kin to rev-vdW-DF2, so their agreement shows little. RPBE has no dispersion, so it binds large fragments too weakly, to the slab and to each other. A star marks what is adsorbed. Energies are electronic, with no zero-point energy unless they say so. PET-MAD ran with D3 dispersion. The slab is Mo100, with its lowest 50 atoms held, in a cell of 1.75 nm² by 25 Å, with a dipole correction. Its k-mesh is 2×2 shifted for structures and 3×3 for energies, which are extrapolated from a Gaussian smearing of 0.2 eV. Each energy had a search for lower electronic states. rev-vdW-DF2's also tested for a magnet, and the other methods have spin only where it found one. In a bond or a structure the slab's atoms are marked (s) and the layer's (l), and z is from the slab's highest atom under the layer alone. Atoms count as bonded within 1.22 times the sum of their covalent radii plus 0.1 Å, and hollows of different stacking aren't told apart. Wavenumbers are with the slab held still, so by the reduced mass the stretch of a bond to one of its atoms is too low, by up to about half where that atom is much the lighter. The layer is held still too, so the stretch of a heavy atom's bond to one of its light atoms can be several times too low. The layer's copies are spectators, and whatever the equation names is added to them. Every structure has that same count, which stay whole on the slab but are arranged anew, and its energy is taken against the layer alone, as its own search arranged it, which needn't be the lowest way. What is added can squeeze the spectators into the rest of a small cell, which can cost more than on a wide face at this coverage. Only a metal atom that is added, bare or in a complex, may bond to spectators, and not if one of its ligands is their like. Any other bond to one counts as another species, and so as another step. Whether such a layer would form, or last at a process's temperature, isn't tested here. Each reactant and product is at its lowest found, in a cell of its own with the whole layer.", "the_layer_alone_in_rev-vdW-DF2": {"copies_by_their_bonds": {"C to 1 Mo; C to 2 Mo (×4)": 3, "C to 1 Mo (×2); C to 2 Mo; C to 3 Mo (×2)": 1}}, "search": "The learned potential PET-MAD began 18 scans and 40 guesses with the bonds half made, tried tops in 64 further arrangements of the spectators, and refined the lowest. DFT tried 2 of its lowest paths, and a lower one may exist. Moves between sites, of the spectators too, are taken to be faster than the step.", "known_errors": ["Against 15 barriers of small molecules on Ru, Rh, Ir and NiAl, derived from measurements (three are those of functionals that match molecular beams, one of them RPBE), the mean absolute error was 0.41 eV (46% of the mean size) in rev-vdW-DF2, 0.50 (55%) in r²SCAN+rVV10, 0.35 (39%) in optB88-vdW and 0.16 (18%) in RPBE. On average rev-vdW-DF2 put the 7 from the gas 0.56 eV (77%) too low, the 5 splittings on the surface 0.29 eV (31%) too low and the 3 recombinations 0.28 eV (22%) too high. In rev-vdW-DF2, 29 differences between them of over 0.2 eV (0.87 on average) were 58% off, and 86% had the right sign. So rev-vdW-DF2 missed our pass mark (0.2 eV and 25%, with differences under 50% off and 85% right in sign). RPBE met it. Trends between faces are barely tested. No measured case had a halogen, a precursor or a large ligand, or was on Mo or a silicide.", "That check is of clean faces. Among spectators only two values were checked, water's binding among O on Ru and CO's barrier to burning among O on Rh (with 0.44 of a layer, against the measured 0.5), and the mean absolute error was 0.18 eV (20% of the mean size) in rev-vdW-DF2, 0.33 (37%) in r²SCAN+rVV10, 0.18 (21%) in optB88-vdW and 0.27 (30%) in RPBE. These are too few for a pass.", "A lower arrangement may exist. A fragment that is no step's reactant has seldom had such a start.", "Of 161 random states and tops on covered faces, a search twice as long from another seed found one lower by over 0.1 eV for 29 (18%), by 1.12 eV at most, and only a higher one for 25. It found one for 1 of the 2 that had none.", "In 14 random cases with no spin in the narrower cells, VASP's r²SCAN+rVV10 gave the saddles' heights over their two ends within 0.008 eV of this program's on average (1.0% of their mean size), and 0.04 eV at worst."], "outcome": "The top is a saddle that was converged on DFT's forces, with a negative curvature along its mode. DFT relaxations from its two sides gave the structures before and after it. Those could stop at 0.05 eV/Å, so either may be a shelf and no true minimum.", "top_above_the_reactants_eV": {"covered": {"rev-vdW-DF2": 0.19, "r²SCAN+rVV10": 0.24, "optB88-vdW": 0.22, "RPBE": 0.24, "range": "0.05 eV, 22% of their mean size (0.05 eV without RPBE)"}, "clean": {"rev-vdW-DF2": 0.24, "r²SCAN+rVV10": 0.27, "optB88-vdW": 0.27, "RPBE": 0.29}}, "top_above_the_free_molecule_eV": {"covered": {"rev-vdW-DF2": -0.95, "r²SCAN+rVV10": -1.24, "optB88-vdW": -0.72, "RPBE": 1.57, "range": "2.81 eV, 251% of their mean size (0.52 eV without RPBE)", "signs": "differ, but only by RPBE's"}, "clean": {"rev-vdW-DF2": -2.43, "r²SCAN+rVV10": -2.77, "optB88-vdW": -2.18, "RPBE": -0.71}}, "rise_of_the_top_from_the_clean_face_eV": {"rev-vdW-DF2": 1.48, "r²SCAN+rVV10": 1.53, "optB88-vdW": 1.45, "RPBE": 2.28, "range": "0.83 eV, 49% of their mean size (0.08 eV without RPBE)", "signs": "agree"}, "rates": {"about": "By transition-state theory, at kT/h over the highest in free energy of the top and the two sides, with no tunnelling, diffusion or count of equivalent paths. Where two fragments meet, a constant is per site, and is to be multiplied by both coverages. The adsorbate's atoms vibrate harmonically on a rigid slab, with imaginary modes and those under 50 cm⁻¹ raised to that, which understates the entropy of what is loosely bound. They leave out the layer's own vibrations and the entropy of its arrangements. The products apart have no energy here, so no rise to them is counted.", "°C": [200, 300, 400], "forward": {"rev-vdW-DF2_zero_point_change_to_the_top_eV": -0.15, "rev-vdW-DF2_prefactor_over_the_top_at_300_°C_per_s": "7.4e+12", "log10_rate_constant_per_s": {"rev-vdW-DF2": [12.4, 12.6, 12.7], "r²SCAN+rVV10": [11.8, 12.1, 12.3], "optB88-vdW": [12.1, 12.3, 12.4], "RPBE": [11.8, 12.1, 12.3], "range": [0.6, 0.5, 0.4], "range_without_RPBE": [0.6, 0.5, 0.4]}}, "from_the_gas": {"about": "Of an ideal gas that is trapped at every collision, and then either leaves or takes this step, on 15 sites a nm². It assumes a free way to where the path begins, which may be a ready hole in the layer, so the real chance may be orders of magnitude lower.", "collisions_per_site_and_s_at_10_Pa": [9000.0, 8200.0, 7600.0], "log10_chance_per_collision_if_the_way_in_is_free": {"rev-vdW-DF2": [0.0, 0.0, 0.0], "r²SCAN+rVV10": [0.0, 0.0, 0.0], "optB88-vdW": [0.0, 0.0, -0.1], "RPBE": [-21.0, -18.3, -16.3], "range": [21.0, 18.3, 16.3], "range_without_RPBE": [0.0, 0.0, 0.1]}}}, "in_rev-vdW-DF2": {"apart": {"chd*": "C to 1 Mo (×3); C to 3 Mo; H to 1 Mo (×2); C to 2 Mo", "H*": "H to 3 Mo"}, "along_the_path": {"before": {"eV_against_the_top_on_the_structures_mesh": -0.21, "parting_C7–H9_Å": 1.16, "bonded": "C to 1 Mo (×2); C to 2 Mo (×3); H to 1 Mo"}, "top": {"eV_against_the_top_on_the_structures_mesh": 0.0, "parting_C7–H9_Å": 1.52, "bonded": "C to 1 Mo (×2); C to 2 Mo (×3); H to 1 Mo"}, "after": {"eV_against_the_top_on_the_structures_mesh": -0.51, "parting_C7–H9_Å": 2.46, "bonded": "C to 1 Mo (×2); C to 2 Mo (×3); H to 1 Mo; H to 3 Mo"}}, "at_the_top": {"bonds_to_the_slab_Å": {"C1–Mo(s)": [2.18], "C3–Mo(s)": [2.31, 2.68], "C5–Mo(s)": [2.37, 2.41], "C7–Mo(s)": [2.33], "H9–Mo(s)": [1.8], "C13–Mo(s)": [2.4, 2.5]}, "own_bonds_Å": {"C1–C3": 1.44, "C3–C5": 1.48, "C5–C7": 1.47, "C7–C10": 1.5, "C1–C13": 1.47, "C10–C13": 1.52}, "bader_charge_e": -1.18, "bader_charges_e": {"C1": -0.18, "C3": -0.25, "C5": -0.28, "C7": -0.12, "C10": 0.05, "C13": -0.29}, "work_function_eV": {"the_layer_alone": 3.34, "with_it": 3.43}, "wavenumbers_cm-1": "917i 112 163 198 235 294 309 369 469 514 542 576 632 691 724 781 821 844 884 911 942 986 1051 1055 1085 1103 1171 1212 1240 1296 1315 1326 1342 1416 1759 2825 2860 2883 2932 3052 3061 3087", "to_the_nearest_spectators_Å": ["H14–H(l) 1.60", "H11–H(l) 1.95", "H6–H(l) 2.04"], "structure_Å": "C1 0.00 0.00 2.13; H2 -0.97 -0.03 2.64; C3 0.63 1.27 1.87; H4 0.09 2.18 2.18; C5 2.11 1.34 1.79; H6 2.52 2.34 2.04; C7 2.95 0.23 2.26; H8 3.75 0.54 2.93; H9 4.05 -0.35 1.38; C10 2.22 -0.99 2.73; H11 2.87 -1.87 2.59; H12 2.02 -0.92 3.82; C13 0.89 -1.16 1.99; H14 0.41 -2.10 2.28; Mo(s) 0.30 -0.01 -0.03; Mo(s) -0.60 2.60 -0.11; Mo(s) 2.16 2.64 -0.20; Mo(s) 3.11 0.16 -0.07; Mo(s) 1.31 -2.46 -0.10; H(l) -0.88 -2.93 2.71; H(l) 2.17 -3.48 3.44; H(l) 3.26 4.20 2.42"}}, "notes": ["Some of the clean face's values are from a cell of another width.", "In RPBE the reactant lies above the free molecule at this structure, so barriers and rates from that state mean little there."], "doubts": ["The barrier to getting through the layer from the gas has no estimate here, and may be what limits this step."], "run_times": ["a search for a fragment's layers with the learned potential PET-MAD (244 atoms): 8,285 s on 16 vCPUs (AMD EPYC).", "anneals by molecular dynamics, and relaxations with a learned potential, and not DFT (164 atoms): 132 s on one shared H100.", "relaxations with a learned potential, and not DFT (164 atoms): 2 s on one shared H100.", "rev-vdW-DF2 relaxation of a slab in our DFT code, 4 runs (164 atoms): 325 to 925 s each on 16 vCPUs (AMD EPYC).", "a run of our DFT code that needed more memory, 2 runs (164 to 178 atoms): 347 to 395 s each on 16 vCPUs (AMD EPYC, Intel Xeon).", "rev-vdW-DF2 single point on a slab in our DFT code, with a search for lower electronic states, 2 runs (164 to 178 atoms): 299 to 439 s each on 32 vCPUs (AMD EPYC).", "a search for a fragment's poses with the learned potential PET-MAD (114 atoms): 567 s on 16 vCPUs (AMD EPYC).", "a search for a step's saddles with the learned potential PET-MAD, 2 runs (114 to 178 atoms): 811 to 1,368 s each on 16 vCPUs (AMD EPYC, Intel Xeon).", "a search for a fragment's poses among spectators with the learned potential PET-MAD (178 atoms): 1,185 s on 16 vCPUs (Intel Xeon).", "rev-vdW-DF2 search for a saddle and its ends in our DFT code, with the learned potential PET-MAD choosing the steps (178 atoms): 2,154 s on 16 vCPUs (AMD EPYC).", "rev-vdW-DF2 single point on a slab in our DFT code, with a search for lower electronic states, 2 runs (164 atoms): 218 to 1,869 s each on 16 vCPUs (Intel Xeon).", "r²SCAN+rVV10 single point on a slab in our DFT code, with a search for lower electronic states, 2 runs (164 to 178 atoms): 494 to 633 s each on 16 vCPUs (AMD EPYC, Intel Xeon).", "optB88-vdW single point on a slab in our DFT code, with a search for lower electronic states, 2 runs (164 to 178 atoms): 138 to 192 s each on 16 vCPUs (AMD EPYC, Intel Xeon).", "RPBE single point on a slab in our DFT code, with a search for lower electronic states, 2 runs (164 to 178 atoms): 125 to 348 s each on 16 vCPUs (AMD EPYC, Intel Xeon).", "rev-vdW-DF2 force constants of an adsorbate by finite differences in our DFT code, 3 runs (178 atoms): 1,246 to 3,918 s each on 16 vCPUs (AMD EPYC, Intel Xeon)."]}